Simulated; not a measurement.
{"material": "amorphous Nb₀.₈Ti₀.₂O₂.₄ on Si", "family": "amorphous insulators on silicon, germanium and other cubic channels", "design": {"channel": "Si", "host": "Nb", "guest": "Ti", "share": 0.2, "nitrogen": 0}, "what": "one cell of amorphous Nb₀.₈Ti₀.₂O₂.₄", "formula": "Nb24Ti6O72", "method": "Quenched from the melt with the learned potential PET-MAD, which also gave the vibrations, and relaxed with its cell in r²SCAN (our DFT code). The gap with vibrations is from one snapshot, so its difference from the gap at rest is noisy. A gap is at Γ. It passes over one filled level for every 20 anions, and up to as many empty ones that are spread over fewer than ten atoms. Our DFT code is version 0.2.0, and VASP is version 6.6.1, in our patched build r10. PET-MAD gives forces in two ways, as the gradient of its energy and by a quicker direct prediction, which needn't agree with it. This cell was quenched with the gradient, and the glasses in the method's own check against measurements with the direct forces. The optical permittivity is from r²SCAN in VASP.", "check_against_measurements": {"summary": "This method failed its check, against internal photoemission from one group on 12 channels and photoemission from seven groups on silicon. Between channels, a change in the insulator's conduction edge over the channel's valence edge was 0.68 eV off (root mean square), where 0.5 was allowed and predicting no change gives 0.70. A change of insulator was 0.69 eV off for electrons, against 0.64, and 0.87 for holes, against 0.92. Without silica, both were about twice as far off as predicting no change. Against internal photoemission, the conduction edges of insulators other than silica lay 0.5 eV too low on silicon, on average, and 0.5 eV too high on germanium. Barriers for holes were 0.7 eV too high on average, and Al₂O₃'s and HfO₂'s on silicon 0.9 to 2.3 eV too high. Nine of the alloy channels weren't compared, SiGe among them. The channel's gap, which the barrier for electrons subtracts, is unchecked, as are the density, the permittivity and the bonds.", "properties": {}}, "caveats": ["By our own rule, a cell is partly crystallised if its cations' strongest Bragg peak is over half a perfect crystal's. Glassy ones have 0.15 to 0.4 of it, and some lie between.", "The hybrid's gaps of these glasses can miss those of real films by about 2 eV either way. Silica's is 9.9 eV against a measured 8.9 (Afanas'ev and Stesmans, 2000)."], "quench_ps": 14.1, "partly_crystallised": false, "density_g_cm3": 3.657, "optical_permittivity_zz": 4.005, "gap_ev": {"r2scan": 3.481, "hse06": 4.525, "dielectric_dependent_pbe0": 5.287, "dielectric_dependent_pbe0_with_vibrations": 4.998}, "cations": {"Nb": {"anions_around": 5.333, "median_bond_angstrom": 1.937}, "Ti": {"anions_around": 4.833, "median_bond_angstrom": 1.88}}, "largest_force_left_ev_angstrom": 0.059, "structure_from_learned_potential": {"lattice_angstrom": [[11.865, 0.0, 0.0], [0.0, 11.865, 0.0], [0.0, 0.0, 11.865]], "sites_fractional": [["O", 0.2321, 0.6621, 0.1766], ["O", 0.1274, 0.373, 0.9798], ["O", 0.8506, 0.6208, 0.5001], ["O", 0.1771, 0.5546, 0.5811], ["Nb", 0.4344, 0.6366, 0.8916], ["Ti", 0.3778, 0.7108, 0.1695], ["O", 0.9172, 0.4502, 0.0854], ["Nb", 0.3563, 0.3116, 0.2333], ["O", 0.2411, 0.919, 0.9561], ["O", 0.4902, 0.2146, 0.21], ["Nb", 0.3493, 0.2321, 0.7122], ["O", 0.6872, 0.5209, 0.6365], ["O", 0.1026, 0.4876, 0.2504], ["O", 0.3349, 0.2823, 0.8623], ["O", 0.4522, 0.3703, 0.3482], ["Nb", 0.0054, 0.5527, 0.5316], ["Nb", 0.7475, 0.4738, 0.3052], ["Nb", 0.989, 0.0983, 0.1385], ["O", 0.5759, 0.3001, 0.5675], ["Nb", 0.5163, 0.025, 0.5327], ["O", 0.0003, 0.628, 0.6732], ["O", 0.3287, 0.4337, 0.1427], ["O", 0.3534, 0.708, 0.5588], ["Nb", 0.7448, 0.6669, 0.6049], ["O", 0.7196, 0.4898, 0.9748], ["O", 0.9776, 0.2288, 0.3979], ["O", 0.8949, 0.43, 0.5916], ["O", 0.8441, 0.0913, 0.1998], ["O", 0.6709, 0.3523, 0.2376], ["O", 0.9298, 0.0183, 0.6586], ["O", 0.0491, 0.6367, 0.4037], ["O", 0.5729, 0.2753, 0.9757], ["O", 0.8088, 0.2358, 0.5831], ["Nb", 0.3265, 0.5308, 0.6061], ["O", 0.9711, 0.6656, 0.1395], ["O", 0.3696, 0.7727, 0.8741], ["O", 0.7532, 0.583, 0.1861], ["O", 0.6234, 0.0917, 0.1058], ["O", 0.0973, 0.8171, 0.2677], ["O", 0.0437, 0.2141, 0.6478], ["O", 0.3301, 0.3681, 0.6245], ["Nb", 0.0921, 0.9244, 0.9267], ["Nb", 0.7108, 0.3618, 0.6197], ["Nb", 0.2818, 0.3713, 0.9884], ["O", 0.8814, 0.3359, 0.8909], ["O", 0.5611, 0.8562, 0.9538], ["O", 0.5825, 0.6585, 0.8463], ["Ti", 0.4907, 0.17, 0.0515], ["O", 0.0115, 0.2706, 0.1777], ["Nb", 0.5158, 0.6597, 0.4417], ["Ti", 0.9757, 0.3283, 0.0093], ["O", 0.4463, 0.5296, 0.4942], ["O", 0.7981, 0.8303, 0.5801], ["O", 0.4358, 0.0509, 0.9735], ["O", 0.0638, 0.4065, 0.4721], ["O", 0.4505, 0.6417, 0.0544], ["O", 0.115, 0.0445, 0.5037], ["O", 0.6386, 0.5941, 0.3775], ["Nb", 0.093, 0.0539, 0.6574], ["Nb", 0.7214, 0.345, 0.9334], ["O", 0.4694, 0.1492, 0.686], ["O", 0.7757, 0.7263, 0.9885], ["O", 0.7844, 0.2638, 0.0656], ["Nb", 0.7853, 0.9563, 0.6626], ["O", 0.6975, 0.3925, 0.4435], ["O", 0.3854, 0.8546, 0.1213], ["O", 0.6629, 0.0353, 0.6013], ["O", 0.1003, 0.0624, 0.2473], ["Nb", 0.7129, 0.1837, 0.1881], ["O", 0.6003, 0.7239, 0.5648], ["O", 0.2159, 0.2853, 0.3054], ["O", 0.8928, 0.4358, 0.3235], ["O", 0.5319, 0.9132, 0.4388], ["O", 0.6884, 0.3309, 0.7739], ["O", 0.0007, 0.1695, 0.0007], ["O", 0.2375, 0.1271, 0.6893], ["Ti", 0.4087, 0.9012, 0.9783], ["O", 0.3917, 0.9523, 0.6106], ["O", 0.9383, 0.5791, 0.9118], ["Nb", 0.0858, 0.9514, 0.3653], ["O", 0.7404, 0.906, 0.8034], ["Ti", 0.6756, 0.7819, 0.8894], ["O", 0.479, 0.1523, 0.4442], ["O", 0.6808, 0.1704, 0.3475], ["O", 0.1623, 0.8921, 0.6669], ["O", 0.3361, 0.2365, 0.0773], ["O", 0.2276, 0.8725, 0.4331], ["Nb", 0.0636, 0.3499, 0.3066], ["Nb", 0.2813, 0.8483, 0.5729], ["Ti", 0.9423, 0.6782, 0.8055], ["Nb", 0.5755, 0.2796, 0.4016], ["O", 0.0747, 0.0375, 0.826], ["Nb", 0.9557, 0.2837, 0.5419], ["O", 0.0249, 0.797, 0.8611], ["O", 0.0113, 0.9571, 0.061], ["O", 0.4381, 0.7062, 0.3116], ["O", 0.3354, 0.5026, 0.931], ["O", 0.7912, 0.6951, 0.7576], ["Nb", 0.8486, 0.591, 0.0569], ["O", 0.3814, 0.5746, 0.7422], ["Nb", 0.0876, 0.6629, 0.2445], ["O", 0.9472, 0.9304, 0.3986]]}, "structure_after_r2scan": {"lattice_angstrom": [[11.155, -0.356, 0.52], [-0.356, 12.795, -0.202], [0.52, -0.202, 11.71]], "sites_fractional": [["O", 0.2595, 0.6734, 0.2253], ["O", 0.1745, 0.3555, 0.9795], ["O", 0.8545, 0.5695, 0.4682], ["O", 0.1432, 0.5334, 0.6366], ["Nb", 0.4297, 0.6233, 0.9212], ["Ti", 0.418, 0.7228, 0.1861], ["O", 0.9678, 0.4457, 0.0559], ["Nb", 0.3515, 0.291, 0.2441], ["O", 0.2268, 0.8975, 0.9168], ["O", 0.4752, 0.1788, 0.2133], ["Nb", 0.4195, 0.2182, 0.6879], ["O", 0.6901, 0.5313, 0.6596], ["O", 0.1027, 0.4907, 0.2638], ["O", 0.3622, 0.2665, 0.8409], ["O", 0.4153, 0.3288, 0.3877], ["Nb", 0.0023, 0.5501, 0.5602], ["Nb", 0.7476, 0.4912, 0.3432], ["Nb", 0.9931, 0.0938, 0.1211], ["O", 0.5479, 0.3306, 0.6202], ["Nb", 0.5764, 0.0603, 0.4496], ["O", 0.9284, 0.6397, 0.6676], ["O", 0.3756, 0.401, 0.1536], ["O", 0.3512, 0.7404, 0.5452], ["Nb", 0.7458, 0.6573, 0.5729], ["O", 0.7307, 0.464, 0.0278], ["O", 0.9481, 0.238, 0.4052], ["O", 0.8933, 0.4253, 0.6351], ["O", 0.8321, 0.0866, 0.1771], ["O", 0.6145, 0.407, 0.3084], ["O", 0.9529, 0.9945, 0.6316], ["O", 0.0829, 0.6318, 0.438], ["O", 0.5317, 0.2681, 0.9885], ["O", 0.786, 0.2503, 0.6136], ["Nb", 0.3064, 0.503, 0.6449], ["O", 0.0027, 0.6391, 0.1514], ["O", 0.3292, 0.7283, 0.9535], ["O", 0.7726, 0.5797, 0.2135], ["O", 0.6119, 0.079, 0.0638], ["O", 0.0641, 0.8014, 0.2925], ["O", 0.0448, 0.2065, 0.6294], ["O", 0.312, 0.3668, 0.6566], ["Nb", 0.0793, 0.9282, 0.8864], ["Nb", 0.7121, 0.387, 0.6646], ["Nb", 0.3408, 0.3403, 0.9807], ["O", 0.8632, 0.2883, 0.9495], ["O", 0.5147, 0.884, 0.8813], ["O", 0.5654, 0.6848, 0.8564], ["Ti", 0.4598, 0.1422, 0.0553], ["O", 0.0042, 0.2605, 0.1671], ["Nb", 0.4931, 0.6686, 0.4731], ["Ti", 0.0148, 0.306, 0.0166], ["O", 0.412, 0.5384, 0.5103], ["O", 0.8291, 0.7891, 0.5297], ["O", 0.3818, 0.0267, 0.0069], ["O", 0.0417, 0.4084, 0.4699], ["O", 0.4795, 0.6346, 0.0824], ["O", 0.1343, 0.0435, 0.4719], ["O", 0.649, 0.602, 0.4362], ["Nb", 0.1226, 0.0752, 0.6314], ["Nb", 0.705, 0.33, 0.9821], ["O", 0.5115, 0.1274, 0.7303], ["O", 0.7751, 0.8157, 0.9084], ["O", 0.7065, 0.2664, 0.1361], ["Nb", 0.8214, 0.934, 0.5726], ["O", 0.711, 0.3945, 0.4836], ["O", 0.4163, 0.8482, 0.1243], ["O", 0.7164, 0.028, 0.5096], ["O", 0.0949, 0.0402, 0.2256], ["Nb", 0.6687, 0.1348, 0.1943], ["O", 0.5892, 0.7311, 0.5826], ["O", 0.1889, 0.2867, 0.2984], ["O", 0.877, 0.4104, 0.2947], ["O", 0.5946, 0.0168, 0.2998], ["O", 0.6869, 0.3577, 0.8182], ["O", 0.04, 0.1622, 0.9862], ["O", 0.2751, 0.1381, 0.6473], ["Ti", 0.3826, 0.884, 0.9782], ["O", 0.458, 0.9582, 0.5093], ["O", 0.884, 0.6279, 0.9366], ["Nb", 0.0819, 0.9458, 0.3499], ["O", 0.7178, 0.9131, 0.7047], ["Ti", 0.6528, 0.8213, 0.8207], ["O", 0.4812, 0.1753, 0.5078], ["O", 0.6567, 0.2005, 0.3656], ["O", 0.2024, 0.9245, 0.636], ["O", 0.3133, 0.2175, 0.0878], ["O", 0.2401, 0.8822, 0.3907], ["Nb", 0.0393, 0.3616, 0.3068], ["Nb", 0.3098, 0.8774, 0.5244], ["Ti", 0.8735, 0.7212, 0.8239], ["Nb", 0.5692, 0.3103, 0.4409], ["O", 0.0913, 0.0431, 0.7961], ["Nb", 0.9425, 0.2857, 0.5532], ["O", 0.0078, 0.8109, 0.8133], ["O", 0.996, 0.965, 0.0289], ["O", 0.487, 0.7231, 0.3282], ["O", 0.4128, 0.469, 0.9423], ["O", 0.746, 0.7196, 0.7302], ["Nb", 0.8785, 0.5593, 0.0767], ["O", 0.361, 0.5746, 0.7688], ["Nb", 0.1005, 0.6571, 0.2755], ["O", 0.93, 0.9488, 0.4102]]}, "run_times": ["r²SCAN and HSE06 on the channel's crystal in our DFT code (8 atoms): 26 s on 16 vCPUs (Intel Xeon).", "melt and quench of the insulator on the channel with PET-MAD, 10 runs (223 atoms): 763 to 1,751 s each on 16 vCPUs (AMD EPYC, Intel Xeon).", "r²SCAN relaxation of the stack in our DFT code, 10 runs (223 atoms): 182 to 575 s each on 16 vCPUs (AMD EPYC, Intel Xeon).", "melt, quench and vibrations of the glass with PET-MAD, on its energy's gradient, 6 runs (102 atoms): 1,622 to 1,742 s each on 4 vCPUs (Intel Xeon).", "r²SCAN relaxation of the glass in our DFT code, 6 runs (102 atoms): 214 to 2,895 s each on 16 vCPUs (AMD EPYC, Intel Xeon).", "levels of the glass in our DFT code, once with HSE06 and twice with dielectric-dependent PBE0, 6 runs (102 atoms): 273 to 605 s each on 16 vCPUs (AMD EPYC, Intel Xeon)."]}